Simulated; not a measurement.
{"step": "Hf(NH2)Cp2Cl2* → HfCp2Cl2* + NH2*", "abbreviations": {"Cp": "cyclopentadienyl, C5H5"}, "face": "HfN(100)", "about": "Part of a network of reactions for the thermal atomic layer deposition of HfN on itself. The slab was cut from the crystal at rev-vdW-DF2's lattice (a = 4.529 Å), and is 6.9 Å thick, with its lowest 50% of atoms held and Hf and N outermost. In rev-vdW-DF2 it had the lowest surface energy of 6 endings with the film's own formula, of 6 low-index faces that aren't polar, each in its smallest cell. In rev-vdW-DF2's tests of this slab with Cl, CO and an adatom, a finer k-mesh than the energies' moved an energy of adsorption by up to 0.02 eV (1.1%), a wider cell (where the site was the same) by 0.01 eV (0.6%), and more held layers by 0.07 eV (3.0%), where the percentages are of those energies' mean size. Its low work function can bring the program's warning of density in the vacuum, but 7.5 Å more vacuum moved the energies of NH₃, NH₂ and Br by at most 0.001 eV (0.1% of their binding). Vibrations are taken on a rigid slab, so by the reduced mass the stretch of a bond to one of its N, other than H's, can be a quarter or more too low.", "method": "Plane-wave PAW DFT in our DFT code. rev-vdW-DF2 made the structures and vibrations, from starts that learned potentials proposed, and r²SCAN+rVV10, optB88-vdW and RPBE are single points on those structures. optB88-vdW is close kin to rev-vdW-DF2, so their agreement shows little, and RPBE has no dispersion, so it binds large fragments too weakly. A star marks what is adsorbed. Each fragment is alone in its cell on a clean face, where a film that grows is crowded and rough. Energies are electronic, with no zero-point energy unless they say so. The slab is Hf60N60, with its lowest 60 atoms held, in a cell of 1.54 nm² by 27.5 Å, with a dipole correction. Its k-mesh is 2×2 shifted for structures and 3×3 shifted for energies, which are extrapolated from a Gaussian smearing of 0.2 eV. Each energy had a search for lower electronic states. rev-vdW-DF2's also tested for a magnet, and the other methods have spin only where it found one. Wavenumbers are with the slab held still, so by the reduced mass the stretch of a bond to one of its atoms is too low, by up to about half where that atom is much the lighter. Reactants and products are each at their lowest found, and apart, from runs that aren't among those timed here. For a metal complex that any cycle doses, a whole silane, H2, O2, O3 and N2O, that is only among the forms in which it lands from the gas. Atoms count as bonded within 1.22 times the sum of their covalent radii plus 0.1 Å, and hollows of different stacking aren't told apart.", "search": "The learned potential PET-MAD began 18 scans and 40 guesses with the bonds half made, and refined the lowest, which it also tried at 24 other places. Another learned potential climbed from 32 copies of the lowest tops. DFT tried 2 of the lowest paths, and a lower one may exist. Moves between sites and conformers are taken to be faster than the step. One calculator jumped between all these structures, which is the likely cause of any warning on its trajectory's energy.", "known_errors": ["Against 15 barriers of small molecules on Ru, Rh, Ir and NiAl, derived from measurements (three are those of functionals that match molecular beams, one of them RPBE), the mean absolute error was 0.41 eV (46% of the mean size) in rev-vdW-DF2, 0.50 (55%) in r²SCAN+rVV10, 0.35 (39%) in optB88-vdW and 0.16 (18%) in RPBE. On average rev-vdW-DF2 put the 7 from the gas 0.56 eV (77%) too low, the 5 splittings on the surface 0.29 eV (31%) too low and the 3 recombinations 0.28 eV (22%) too high. In rev-vdW-DF2, 29 differences between them of over 0.2 eV (0.87 on average) were 58% off, and 86% had the right sign. So rev-vdW-DF2 missed our pass mark (0.2 eV and 25%, with differences under 50% off and 85% right in sign). RPBE met it. Trends between faces are barely tested. No measured case had a halogen, a precursor or a large ligand, or was on Mo or a silicide.", "In all 26 whole reactions that were checked against tabulated enthalpies (of metal halides, carbonyls and RuO₄), all four methods put the way from the gaseous precursor to the film too far uphill, by a mean 1.6 to 1.9 eV a molecule (47% to 57% of the mean size). Their spread doesn't show this error, and how it's shared among the steps is unknown.", "A random 162 steps were searched again on PET-MAD alone, about three times as hard and from another seed. In rev-vdW-DF2 its top was over 0.1 eV lower (about 14% of a typical barrier) in 24, and that much higher in 11. Only 10 of the lower ones were converged saddles that lead to the products, and those were at most 0.5 eV lower.", "As a test of the program alone, VASP made r²SCAN+rVV10 single points on the same structures for 1099 steps of smaller fragments without spin. Its barriers differed from our DFT code's by a mean 0.004 eV (0.6% of their mean size), and by at most 0.03."], "outcome": "The top is a saddle that was converged on DFT's forces, with a negative curvature along its mode. DFT relaxations from its two sides gave the structures before and after it. Those could stop at 0.05 eV/Å, so either may be a shelf and no true minimum.", "top_above_the_reactants_eV": {"r²SCAN+rVV10": 1.62, "optB88-vdW": 1.34}, "reaction_energy_eV": {"r²SCAN+rVV10": 1.0, "optB88-vdW": 0.83, "RPBE": -0.19, "signs": "differ, but only by RPBE's"}, "rates": {"about": "By transition-state theory, at kT/h over the highest in free energy of the top and the two sides, with no tunnelling, diffusion or count of equivalent paths. Where two fragments meet, a constant is per site, and is to be multiplied by both coverages. The adsorbate's atoms vibrate harmonically on a rigid slab, with imaginary modes and those under 50 cm⁻¹ raised to that, which understates the entropy of what is loosely bound.", "°C": [200, 300, 400], "forward": {"rev-vdW-DF2_zero_point_change_to_the_top_eV": 0.09, "rev-vdW-DF2_prefactor_over_the_top_at_300_°C_per_s": "1.3e+13", "log10_rate_constant_per_s": {"rev-vdW-DF2": [-1.6, 1.0, 2.8], "r²SCAN+rVV10": [-5.1, -1.9, 0.4], "optB88-vdW": [-2.1, 0.6, 2.4], "RPBE": [4.0, 5.6, 6.7], "range": [9.1, 7.5, 6.3], "range_without_RPBE": [3.5, 2.9, 2.4]}}, "backward": {"rev-vdW-DF2_zero_point_change_to_the_top_eV": -0.02, "rev-vdW-DF2_prefactor_over_the_top_at_300_°C_per_s": "2.2e+12", "log10_rate_constant_per_s": {"rev-vdW-DF2": [6.9, 7.9, 8.6], "r²SCAN+rVV10": [5.9, 7.1, 7.9], "optB88-vdW": [7.1, 8.0, 8.7], "RPBE": [2.3, 4.1, 5.3], "range": [4.8, 3.9, 3.4], "range_without_RPBE": [1.2, 0.9, 0.8]}}}, "in_rev-vdW-DF2": {"apart": {"Hf(NH2)Cp2Cl2*": "Hf to 2 Hf; C to 2 Hf; C to 1 Hf (×2); Cl to 1 Hf (×2); N to 1 Hf", "HfCp2Cl2*": "Cl to 1 Hf (×2)", "NH2*": "N to 2 Hf"}, "along_the_path": {"before": {"eV_against_the_top_on_the_structures_mesh": -0.35, "parting_Hf1–N24_Å": 2.31, "bonded": "C to 1 Hf; H to 1 Hf; Cl to 1 Hf (×2); N to 1 Hf"}, "top": {"eV_against_the_top_on_the_structures_mesh": 0.0, "parting_Hf1–N24_Å": 3.23, "bonded": "C to 1 Hf; H to 1 Hf; Cl to 1 Hf (×2); N to 1 Hf"}, "after": {"eV_against_the_top_on_the_structures_mesh": -0.5, "parting_Hf1–N24_Å": 4.71, "bonded": "Cl to 1 Hf (×2); N to 2 Hf"}}, "at_the_top": {"bonds_to_the_slab_Å": {"C6–Hf(s)": [2.82], "H7–Hf(s)": [2.13], "Cl22–Hf(s)": [2.66], "Cl23–Hf(s)": [2.66], "N24–Hf(s)": [2.11]}, "own_bonds_Å": {"Hf1–C2": 2.51, "Hf1–C4": 2.51, "C2–C4": 1.41, "Hf1–C6": 2.47, "C4–C6": 1.44, "Hf1–C8": 2.5, "C6–C8": 1.44, "Hf1–C10": 2.51, "C2–C10": 1.43, "C8–C10": 1.41, "Hf1–C12": 2.5, "Hf1–C14": 2.57, "C12–C14": 1.42, "Hf1–C16": 2.57, "C14–C16": 1.41, "Hf1–C18": 2.5, "C16–C18": 1.42, "Hf1–C20": 2.47, "C12–C20": 1.42, "C18–C20": 1.42, "Hf1–Cl22": 2.6, "Hf1–Cl23": 2.6}, "bader_charge_e": -1.23, "bader_charges_e": {"Hf1": 2.01, "C2": -0.14, "C4": -0.15, "C6": -0.31, "C8": -0.15, "C10": -0.14, "C12": -0.17, "C14": -0.12, "C16": -0.12, "C18": -0.17, "C20": -0.14, "Cl22": -0.73, "Cl23": -0.73, "N24": -1.24}, "work_function_eV": {"clean": 2.87, "with_it": 2.56}, "d_band_centre_of_the_bonded_atoms_when_clean_eV": 1.44, "largest_move_of_a_slab_atom_Å": 0.22, "wavenumbers_cm-1": "56i 32 45 52 62 70 82 103 105 127 160 168 172 180 186 198 220 237 252 256 269 288 295 341 422 541 572 576 579 589 612 757 766 775 781 798 807 823 829 834 846 889 891 892 915 929 1005 1010 1039 1049 1059 1060 1064 1123 1149 1209 1249 1301 1365 1365 1384 1417 1422 1425 1432 1467 2832 3128 3136 3137 3138 3147 3152 3154 3163 3169 3401 3500", "structure_Å": "Hf1 0.00 0.00 3.83; C2 1.73 1.49 4.87; H3 2.27 1.13 5.75; C4 2.13 1.29 3.54; H5 3.02 0.78 3.20; C6 1.12 1.87 2.68; H7 1.43 2.39 1.75; C8 0.14 2.48 3.55; H9 -0.73 3.03 3.22; C10 0.51 2.22 4.88; H11 -0.05 2.53 5.76; C12 0.49 -1.42 5.83; H13 1.52 -1.72 6.00; C14 -0.49 -2.17 5.12; H15 -0.32 -3.13 4.64; C16 -1.69 -1.44 5.12; H17 -2.63 -1.73 4.64; C18 -1.48 -0.23 5.83; H19 -2.22 0.55 6.01; C20 -0.14 -0.23 6.29; H21 0.32 0.52 6.93; Cl22 1.62 -1.64 2.63; Cl23 -2.21 0.66 2.63; N24 -1.43 -2.38 2.19; H25 -2.31 -2.24 2.69; H26 -0.89 -3.09 2.68; Hf(s) 0.89 1.48 -0.10; Hf(s) 1.67 -1.61 -0.03; Hf(s) -2.21 0.72 -0.03; Hf(s) -1.44 -2.39 0.08"}}, "notes": ["HfCp2Cl2* is taken as it lands from the gas, with no full bond from its Hf to the slab. A form with one may be much lower, and may be the one in which it lands on another face.", "Whatever has over nine atoms other than H is in a wider cell than the rest. Each energy is taken against its own cell's clean slab."], "doubts": ["Some of these results are doubtful; see the notes after them."], "notes_on_the_results": {"doubts": ["Hf(NH2)Cp2Cl2* has a ring that lies on the slab, and holds its Hf by only one carbon, so it's well on the way to splitting."]}, "run_times": ["a search for a fragment's poses with the learned potential PET-MAD (146 atoms): 1,836 s on 16 vCPUs (AMD EPYC).", "a search for a step's saddles with the learned potential PET-MAD (146 atoms): 1,571 s on 16 vCPUs (AMD EPYC).", "rev-vdW-DF2 search for a saddle and its ends in our DFT code, with the learned potential PET-MAD choosing the steps (146 atoms): 2,370 s on 16 vCPUs (AMD EPYC).", "rev-vdW-DF2 relaxation of a slab in our DFT code (120 atoms): 125 s on 16 vCPUs (AMD EPYC).", "a run of our DFT code that needed more memory, 2 runs (120 to 146 atoms): 345 to 415 s each on 16 vCPUs (AMD EPYC).", "rev-vdW-DF2 single point on a slab in our DFT code, with a search for lower electronic states, 2 runs (120 to 146 atoms): 1,102 to 2,394 s each on 32 vCPUs (Intel Xeon).", "r²SCAN+rVV10 single point on a slab in our DFT code, with a search for lower electronic states, 2 runs (120 to 146 atoms): 994 to 1,294 s each on 16 vCPUs (Intel Xeon).", "optB88-vdW single point on a slab in our DFT code, with a search for lower electronic states, 2 runs (120 to 146 atoms): 247 to 323 s each on 16 vCPUs (AMD EPYC, Intel Xeon).", "RPBE single point on a slab in our DFT code, with a search for lower electronic states, 2 runs (120 to 146 atoms): 226 to 259 s each on 16 vCPUs (AMD EPYC, Intel Xeon).", "rev-vdW-DF2 single point on a slab in our DFT code, with a search for lower electronic states (120 atoms): 122 s on 16 vCPUs (AMD EPYC).", "searches for saddles and their ends with a learned potential, and not DFT (146 atoms): 29 s on one shared H100.", "rev-vdW-DF2 force constants of an adsorbate by finite differences in our DFT code, 5 runs (146 atoms): 1,610 to 2,819 s each on 16 vCPUs (AMD EPYC, Intel Xeon)."]}